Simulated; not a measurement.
{"formula": "Co3Al2Si3O12", "space_group": "Ia-3d", "property": "relaxed structure and ground state", "method": {"name": "r²SCAN0", "program": "dft", "in_general": "The crystal is relaxed with density functional theory in a plane-wave PAW code, using r²SCAN0, a hybrid of r²SCAN with a quarter of exact exchange, with spin. DFT starts from a learned potential's guess (PET-MAD or PET-OMat) where that lies near the starting structure, and from the starting structure too where the guess goes far. A few collinear magnetic orders are tried wherever a moment survives, and the relaxation keeps the starting symmetry unless such an order lowers it. All this is at 0 K, for perfectly ordered crystals, without zero-point energy, spin–orbit coupling, a Hubbard U or long-range dispersion forces. Here r²SCAN relaxes each crystal first and searches its magnetic orders. r²SCAN0 then relaxes it again on a coarser k-mesh, and its energy is corrected to the usual mesh by the change that r²SCAN shows between the two. In HSE06, where we tested it, that leaves an error of about 2 meV per atom in an insulator, and up to 20 in a metal. Where both functionals give a crystal no moments and a gap of over 0.15 eV, and r²SCAN shows that the coarser mesh displaces its structure, that is corrected in the same way.", "caveats": ["The hcp Co that was compared keeps the crystal's symmetry. In our tests in HSE06, a state of its d orbitals with lower symmetry lay up to 0.11 eV per atom below that, though still above fcc Co."]}, "notes": ["The hcp Co that was compared keeps the crystal's symmetry. In our tests in HSE06, a state of its d orbitals with lower symmetry lay up to 0.11 eV per atom below that, though still above fcc Co."], "values": {"volume_Å3_per_atom": 9.22, "density_g_per_cm3": 4.57, "formation_energy_eV_per_atom": -2.808, "band_gap_eV": 6.75, "least_direct_gap_eV": 6.76, "magnetic_order": "antiferromagnetic", "net_spin_moment_μB_per_formula_unit": 0.0, "largest_atomic_spin_moment_μB": 2.72}, "structure": {"cell": {"a": 11.382}, "sites": [["Co", "24c", 0.125, 0, 0.25], ["Al", "16a", 0, 0, 0], ["Si", "24d", 0.375, 0, 0.25], ["O", "96h", 0.0339, 0.0515, 0.6529]], "relaxed_in": "r²SCAN0", "starting_structure": "a measured one from the Crystallography Open Database", "before_relaxation": {"space_group": "Ia-3d", "cell": {"a": 11.46}, "sites": [["Co", "24c", 0.125, 0, 0.25], ["Al", "16a", 0, 0, 0], ["Si", "24d", 0.375, 0, 0.25], ["O", "96h", 0.0336, 0.0512, 0.6529]]}}, "measured": ["Measured at an unlisted temperature: a = 11.460 Å (Ross et al., American Mineralogist 81, 61, 1996; COD 9001715). The relaxed volume is 2.0% smaller. In the measured cell, the relaxed fractional coordinates put every atom within 0.01 Å of its measured place."], "notes_on_the_results": {"notes": ["Relaxed Co₃Al₂Si₃O₁₂: space group Ia-3d, 80 atoms in the primitive cell, 9.22 Å³ per atom, 4.57 g/cm³", "Neighbours: Co has 8 O (4 at 2.20 and 4 at 2.31 Å). Al has 6 O at 1.88 Å [AlO₆ octahedron]. Si has 4 O at 1.62 Å [SiO₄ tetrahedron, angles 101 to 114°]. O has 1 Si at 1.62 Å, 1 Al at 1.88 Å (Si–O–Al 130°) and 2 Co at 2.20 and 2.31 Å. The shortest Co–Si distance is 2.85 Å, Co–Al 3.18 Å, Al–Si 3.18 Å, Co–Co 3.49 Å and Si–Si 3.49 Å.", "Formation energy: −2.808 eV per atom, from hcp Co (space group P6_3/mmc, antiferromagnetic in the lowest state that our search found in r²SCAN0, unlike the real metal), fcc Al (space group Fm-3m), Si (space group Fd-3m) and O₂ molecules.", "Magnetism: undecided, since r²SCAN0 can't rank its best parallel and opposed orders. The results here are for the one that is antiferromagnetic, with no net moment. Spins are parallel out to 3.49 Å, and opposed in all of the Co–Co pairs at 5.32 Å and in all at 5.69 Å. The moments within atomic spheres, whose radii are about 0.4 of each atom's shortest bond and so grow with it, are Co ±2.72, O ±0.04 μB. r²SCAN searched the magnetic orders from 21 collinear starts, and its best with opposed spins was then relaxed in r²SCAN0, as were parallel spins. In r²SCAN0 it lies 0.8 meV per Co below them, which is too little to rank them. The order that can't be ranked against this one has a net moment. In r²SCAN itself, the best order with opposed spins lies 2.4 meV per Co below parallel spins.", "r²SCAN had relaxed the crystal to 9.35 Å³ per atom.", "Band gap (r²SCAN0): 6.75 eV, indirect, from H to N. The least direct gap is 6.76 eV, at H. On this structure r²SCAN's gap is 2.31 eV, and direct."]}, "run_times": {"this_calculation": ["The learned potential PET-OMat, first guess at the structure, which DFT may not use (80 atoms): 12 s on 4 vCPUs (Intel Xeon).", "r²SCAN single point, 24 runs (80 atoms, spin-polarised): from 8 s (2×2×2 k-mesh, light settings) to 92 s (4×4×4 k-mesh) on 16 vCPUs, summing to 9.1 min.", "r²SCAN single point, 5 runs (80 atoms, 2×2×2 k-mesh): from 14 s (light settings) to 29 s (spin-polarised) on 4 vCPUs, summing to 2.0 min.", "r²SCAN relaxation (80 atoms, 3×3×3 k-mesh, spin-polarised, 6 steps): 28 s on 16 vCPUs (AMD EPYC).", "r²SCAN0 single point, 2 runs (80 atoms, 2×2×2 k-mesh, spin-polarised): 50 to 68 s each on 32 vCPUs (AMD EPYC).", "r²SCAN0 single point (80 atoms, 2×2×2 k-mesh, spin-polarised): 84 s on 16 vCPUs (AMD EPYC).", "PBEsol+U single point, 4 runs (80 atoms, 2×2×2 k-mesh, spin-polarised): 24 to 35 s each on 4 vCPUs, summing to 2.1 min.", "PBEsol+U search for the lowest filling of the orbitals, 2 runs (80 atoms, 2×2×2 k-mesh, spin-polarised, light settings): 92 s to 2.1 min each on 16 vCPUs (Intel Xeon).", "r²SCAN0 single point, 2 runs (80 atoms, 2×2×2 k-mesh, spin-polarised): 5.0 to 13 min each on 32 vCPUs (AMD EPYC).", "r²SCAN0 relaxation, 2 runs (80 atoms, 2×2×2 k-mesh, spin-polarised, 4 steps): 15 to 22 min each on 32 vCPUs.", "r²SCAN single point with band energies, 3 runs (80 atoms, 4×4×4 k-mesh, spin-polarised): from 76 s (bands at 11 k-points) to 2.0 min (bands at 23 k-points) on 16 vCPUs (Intel Xeon), summing to 5.4 min.", "Together these used 36 vCPU-hours."]}}